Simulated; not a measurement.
{"formula": "SrMgB2O5", "space_group": "P2_1/c", "property": "point defect", "of": {"defect": "Mg on Sr's site"}, "method": {"name": "r²SCAN supercell at one k-point, searched from several starting structures in PBEsol, relaxed in VASP, given its energies by single points in our DFT code, corrected for its size, and set against HSE06's band edges", "program": "VASP 6.6.1 for the supercells' structures, with our DFT code for their energies, our DFT code for the band edges and the permittivity, and pydefect 0.10.1 for the correction", "known_error": "This sort of defect wasn't checked systematically, but donors' levels deeper than 0.1 eV were 0.4 eV from measured ones on average, and anion vacancies' 0.6 eV, and localised holes were up to 0.8 eV too deep; formation energies were 0.5 eV off for Schottky and Frenkel pairs, nearly all in halides, and a like calculation of neutral oxygen vacancies was 0.8 eV off. All those tests but the oxygen vacancies' had VASP's energies for the supercells, and not our DFT code's. The cells weren't relaxed again in our DFT code, which would usually change the energies only slightly. A capture's relaxation and emission peak are more sensitive to that."}, "notes": ["Charges from +2 to −2 were calculated, in a supercell of 144 atoms whose images lie 12.4 Å apart. There, at one mean-value k-point, away from Γ, VASP relaxed 17 defect structures with PBEsol, and then, with r²SCAN, the best at each charge that the defect held. A relaxation stops, often at its first step in the second functional, once it is predicted to gain under 4 meV more in the first or 8 meV in the second, and that gain is counted. One that runs out of steps may have up to 50 meV left. The size correction (after Kumagai and Oba) uses a static permittivity of 6.9 to 9.0 by axis.", "The remaining notes are on the crystal's structure and ground state.", "The gap in r²SCAN is typically 20 to 30% too narrow, by our tests."], "caution": "Some of these results are doubtful; see the notes after them.", "structure": {"cell": {"a": 6.466, "b": 5.333, "c": 12.036, "beta": 102.59}, "sites": [["Sr", "4e", 0.1852, 0.1097, 0.1905], ["Mg", "4e", 0.347, 0.5857, 0.3945], ["B", "4e", 0.183, 0.0904, 0.4325], ["B", "4e", 0.3558, 0.6334, 0.1172], ["O", "4e", 0.1281, 0.1817, 0.8845], ["O", "4e", 0.1514, 0.6226, 0.8699], ["O", "4e", 0.2849, 0.082, 0.5493], ["O", "4e", 0.3774, 0.6036, 0.2303], ["O", "4e", 0.3978, 0.6493, 0.5666]], "relaxed_in": "r²SCAN", "starting_structure": "a calculated one from the Materials Project"}, "values": {"host_band_gap_eV": 6.62, "stable_charges": [1, 0, -2], "transition_levels": [{"charges": "+1/0", "above_valence_band_eV": 1.61, "below_conduction_band_eV": 5.01, "kind": "hole localised at the defect"}, {"charges": "0/-2", "above_valence_band_eV": 5.82, "below_conduction_band_eV": 0.8}], "formation_energy_with_fermi_level_at_valence_band_top_eV": {"+2": 0.94, "+1": -0.03, "0": 1.58, "-1": 7.76, "-2": 13.22}, "formation_energy_with_fermi_level_in_mid_gap_eV": 1.58, "growth_for_these_energies": {"favours_the_defect": "most", "chemical_potentials_from_elements_at_0_K_eV": {"Mg": -5.01, "Sr": -5.93}, "in_equilibrium_with": ["solid Mg₂B₂O₅ from the Materials Project", "solid SrB₄O₇ from the Materials Project", "solid Sr₂Mg(BO₃)₂ from the Materials Project"]}, "unpaired_electrons": {"+1": 1, "0": 0, "-2": 0}, "capture_of_a_carrier": {"charge_before": 1, "captures": "electron", "zero_phonon_line_eV": 5.01, "relaxation_energy_eV": 1.29, "mean_phonon_energy_meV": 90, "huang_rhys_factor": null, "classical_barrier_to_nonradiative_capture_eV": 2.67, "emission_peak_if_radiative_eV": 3.72, "emission_width_at_300_K_eV": 0.83}}, "ground_state": {"method": "r²SCAN", "program": "our DFT code", "energy_above_hull_meV_per_atom": 0, "magnetic_order": "none"}, "notes_on_the_results": {"notes": ["Aligned by the mean electrostatic potential, HSE06's valence-band top lies 0.85 eV below r²SCAN's, and its conduction-band bottom 0.26 eV above r²SCAN's, whose gap is 5.51 eV with the supercell's settings. Unless it is said below, a deep level stays put while those edges move, so its depth changes by that edge's shift.", "The formation energies and levels are from single points in our DFT code with r²SCAN, at the same k-point, on the structures that VASP relaxed: the perfect cell's and the defect's at charges of +2, +1, 0, −1 and −2, and also as the trapped hole distorts it. The elements' energies are our DFT code's too, as the chemical potentials are. The structures, the spins, the orbitals that decide which states count and the relaxation that follows a capture are VASP's. So are r²SCAN's own gap and band edges above, and the energy by which the perfect crystal traps a carrier, which therefore compares only roughly with the energies here.", "At the level (+1/0) the hole is localised on and around one O (one with 1 B, 1 Mg and 1 Sr neighbours). Its energy is taken from the orbital that it empties, in the distorted cell with that orbital filled, since r²SCAN would spread it out, and moves with the valence-band top from r²SCAN to HSE06. The level (0/−2) takes more than one electron at once (negative U), and there the charge −1 lies 0.36 eV higher.", "At a charge of 0, it has 5 O at 2.06 to 2.45 Å and 2 B at 2.84 to 3.00 Å, where Sr had 9 O at 2.54 to 2.97 Å and 2 B at 2.92 to 2.98 Å (of which 4 O are now 3.00 to 3.35 Å away), and lies 0.5 Å off the site. At a charge of −2, it has 5 O at 1.96 to 2.27 Å and 2 B at 2.48 to 3.02 Å, where Sr had 9 O at 2.54 to 2.97 Å and 2 B at 2.92 to 2.98 Å (of which 4 O are now 3.23 to 3.95 Å away), and lies 1.1 Å off the site, and 2 B atoms have moved 0.6 to 0.7 Å off their sites. At a charge of +1 the defect has the localised hole. 60% of its orbital is on one O, with 32% on another O nearby. The first O's bond to B, of 1.35 Å, lengthens by 0.02 Å, its bond to Mg, of 1.97 Å, lengthens by 0.13 Å, and its bond to Sr, of 2.43 Å, lengthens by 0.21 Å. Farther out, one Mg at 3.00 Å moves most, by 0.90 Å outwards.", "At a charge of +1 the defect can capture an electron from the conduction-band bottom, which frees 5.01 eV. The atoms then move, by 6.1 amu^½ Å in mass-weighted distance, and give 1.29 eV to phonons, so the emission peaks at 3.72 eV. Of that relaxation, 0.37 eV is the correction for the cell's size, mostly for the ions' polarisation beyond it. The motion and its forces are only those within the cell. By the forces that set off that motion, the phonons' mean energy is 90 meV, and so the Huang–Rhys factor is 14. That makes the band 0.81 eV wide at half its height in the cold, and 0.83 eV at 300 K. The two states' parabolas cross 2.7 eV up, which is the classical barrier to capture without light. Any error in HSE06's gap passes into these energies. Stiff modes rule the phonons' mean energy, and far softer ones the atoms' motion, so that Huang–Rhys factor can't be trusted. The electron is taken from its band's edge, though by this method it first traps itself in this crystal, by 0.75 eV, which would lower the zero-phonon line by as much. In our tests in GaN, this method's emission peaks were 0.15 to 0.9 eV too low.", "By this method a hole also traps itself in the perfect crystal, by 1.12 eV, so no more than the rest of its depth binds it to the defect.", "O₂ is taken as no richer than at 1000 K and 1 bar, and all else is at 0 K. With the Fermi level less than 0.03 eV above the valence-band top, or less than 0.01 eV below the conduction-band bottom, its energy is below zero, so it would form until it had pushed the Fermi level back.", "By this method, the last electron at a charge of −2 is bound hardly more deeply, if at all, than one that traps itself in the perfect crystal, which gains 0.75 eV with its self-interaction avoided. So it may belong or pass to the host, and that charge may not be stable. An electron that might trap itself beside it wasn't sought. This Mg has its usual valence at a charge of 0, so at −2 the last electrons may be trapped on the host's atoms beside it. Only the nearest neighbours are listed, so longer bonds may be left out. HSE06 often makes so wide a gap too narrow, by a few tenths of an eV or, in the widest, by over 2 eV, so levels may lie further from one edge or both than is given, and one just inside the true gap may be missed. The edges' error also passes into the formation energies of charged states, and of those with a shallow or localised carrier."]}, "run_times": {"this_property": ["Our DFT code, r²SCAN single point (36 atoms, 24 k-points): 11 s on 4 vCPUs (AMD EPYC).", "Our DFT code, HSE06 single point with band energies (36 atoms, 12 k-points, bands at 2 k-points): 89 s on 16 vCPUs (AMD EPYC).", "Our DFT code, r²SCAN single point with band energies (36 atoms, 60 k-points, bands at 4 k-points): 10 s on 16 vCPUs (AMD EPYC).", "Our DFT code, r²SCAN DFPT Γ-point phonons, permittivity and Born charges with their ground state (36 atoms, 24 k-points, further k-points of its own for the field's response): 1.8 min on 16 vCPUs (AMD EPYC).", "pydefect, finite-size charge corrections, 30 runs: 2 to 6 s each on 4 vCPUs, summing to 87 s.", "Our DFT code, r²SCAN single point, 7 runs (144 atoms, 1 k-point): from 49 s to 94 s (spin-polarised, charged cell) on 4 vCPUs (Intel Xeon), summing to 8.2 min.", "Our DFT code, r²SCAN single point with band energies (36 atoms, 60 k-points, bands at 14 k-points): 32 s on 4 vCPUs (Intel Xeon).", "Its runs, timed or not, include those on the perfect crystal, and any on an element, but not those behind its hull of competing phases."]}}